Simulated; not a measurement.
{"formula": "CuSc5S4", "space_group": "C2/m", "property": "relaxed structure and formation energy", "method": {"name": "r²SCAN", "program": "dft", "known_error": "On compounds other than oxides and halides in our tests, it missed measured formation enthalpies by 0.06 eV per atom and volumes by 1.6% on average. Its competing phases and elements may have used any of our builds. Put on one zero, their energies agreed within 0.13 meV per atom in nine of ten, but about one magnetic run in fifty ended in another state."}, "notes": ["A learned potential took the relaxation's first steps, and DFT finished it. No distortion of lower symmetry was looked for, except any that an order of spins or orbitals brings, so the crystal may be unstable against one.", "The hull is built from a list of measured and predicted phases of these elements, in the same method. Most of those were relaxed by a learned potential and then loosely by DFT, which in a few left the potential's cell as it was.", "In our tests the cohesive energies of 22 transition metals missed by 0.4 eV per atom on average, and a compound carries its elements' errors in proportion.", "The states at the Fermi level are averaged over about 0.1 eV.", "A label such as Sc1 counts that element's sites, in the structure's order.", "The formation energy is relative to fcc Cu, hcp Sc (ferromagnetic in r²SCAN, unlike the real metal; the moments lower that metal by about 40 meV per Sc atom) and orthorhombic S₈.", "Our list of phases has no other structure of this formula, so none was compared."], "structure": {"cell": {"a": 12.403, "b": 3.642, "c": 9.163, "beta": 120.2}, "sites": [["Cu", "2a", 0, 0, 0], ["Sc", "2c", 0, 0, 0.5], ["Sc", "4i", 0.1961, 0, 0.2944], ["Sc", "4i", 0.4, 0, 0.1016], ["S", "4i", 0.1987, 0, 0.7983], ["S", "4i", 0.3971, 0, 0.5934]], "relaxed_in": "r²SCAN", "before_relaxation": {"source": "a calculated one from the Alexandria database", "space_group": "C2/m", "cell": {"a": 12.421, "b": 3.658, "c": 9.166, "beta": 120.25}, "sites": [["Cu", "2a", 0, 0, 0], ["Sc", "2c", 0, 0, 0.5], ["Sc", "4i", 0.1995, 0, 0.2994], ["Sc", "4i", 0.3978, 0, 0.104], ["S", "4i", 0.2002, 0, 0.7988], ["S", "4i", 0.3985, 0, 0.5961]]}}, "values": {"formation_energy_eV_per_atom": -1.715, "energy_above_hull_meV_per_atom": 37, "cohesive_energy_eV_per_atom": 5.3, "band_gap_eV": 0.0, "states_at_fermi_level_per_eV_per_atom": 0.41, "unenhanced_sommerfeld_coefficient_mJ_per_K2_per_mol_of_atoms": 0.97, "density_g_per_cm3": 3.87, "volume_Å3_per_atom": 17.89, "magnetic_order": "none", "dimensions_of_bonding": 3, "is_polar": false, "nearest_neighbours_Å": {"Cu–Sc": 2.57, "Sc–S": 2.6}, "neighbours": {"Cu": "6 Sc (2 at 2.57 and 4 at 2.62 Å) [octahedron]", "Sc1": "6 S at 2.60 Å and 12 Sc at 3.64 to 3.75 Å [ScS₆ octahedron]", "Sc2": "1 Cu at 2.57 Å, 5 S (3 at 2.62 and 2 at 2.63 Å) and 12 Sc at 3.64 to 3.77 Å", "Sc3": "4 S (2 at 2.60, 1 at 2.64 and 1 at 2.66 Å), 2 Cu at 2.62 Å and 12 Sc at 3.64 to 3.78 Å", "S1": "6 Sc (3 at 2.60, 2 at 2.62 and 1 at 2.64 Å)", "S2": "6 Sc at 2.60 to 2.66 Å"}, "shortest_distances_of_other_pairs_Å": {"Cu–Cu": 3.64}, "lowest_mixture_of_other_formulas": [{"formula": "ScS", "space_group": "P6_3/mmc", "share_of_atoms": 0.8, "formation_energy_eV_per_atom": -2.123, "structure_is_by_analogy": true}, {"formula": "ScCu", "space_group": "Pm-3m", "share_of_atoms": 0.2, "formation_energy_eV_per_atom": -0.27, "structure_is_from": "the Materials Project"}], "energy_above_that_mixture_meV_per_atom": 37}, "notes_on_the_results": {"notes": ["Through its 6 S, Sc1 shares edges with 12 Sc, and corners with 6 Sc (Sc–S–Sc 177 to 180°). Through its 5 S, Sc2 shares edges with 8 Sc, and corners with 9 Sc (Sc–S–Sc 88 to 179°). Through its 4 S, Sc3 shares edges with 5 Sc, and corners with 10 Sc (Sc–S–Sc 88 to 180°). That count leaves out Cu.", "The relaxed crystal is itself among the listed phases, one from Alexandria.", "No lower state came from starting with parallel spins."]}, "run_times": {"relaxation_and_ground_state": ["The learned potential PET-MAD, first guess at the structure, which DFT may not use (10 atoms): 14 s on 4 vCPUs (AMD EPYC).", "r²SCAN single point, 2 runs (10 atoms): 12 s (200 k-points, light settings) and 14 s (54 k-points, spin-polarised) on 4 vCPUs (AMD EPYC).", "r²SCAN single point, 3 runs (10 atoms): from 8 s (200 k-points, spin-polarised, light settings) to 9 s (525 k-points) on 16 vCPUs (AMD EPYC), summing to 26 s.", "r²SCAN relaxation (10 atoms, 216 k-points, 5 steps): 12 s on 16 vCPUs (AMD EPYC).", "r²SCAN single point with band energies (10 atoms, 288 k-points, bands at 314 k-points): 15 s on 16 vCPUs (AMD EPYC).", "Together these used 17 vCPU-minutes."]}}